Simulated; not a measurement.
{"formula": "HgZn3Se4", "space_group": "Pmn2_1", "property": "surface energy and band edges", "of": {"face": "(1 0 0)", "terminations": ["HgZnSe2, with Se at 1.92 Å beneath it as cut", "Se, with 2 Zn at 0.11 Å beneath it as cut"]}, "method": {"name": "r²SCAN+rVV10 on a slab, with HSE06 for the band edges that are marked so", "program": "dft", "known_error": "In our tests on ten faces, ionisation energies were on average 0.4 eV off in HSE06 and 0.8 in r²SCAN, and up to 1.1 and 1.7 too low (MgO), and seven faces' affinities 0.3 and 0.4 eV off on average, and up to 0.9 and 1.2; the surface energy is untested."}, "notes": ["The cut breaks 6.4 Zn–Se (2.43 to 2.46 Å) and 2.1 Hg–Se (2.65 Å) bonds per nm², for the two new faces together.", "The slab's two sides differ, so its energy and stress are their means, and any pair of numbers is in the order of the terminations.", "The slab is bare and stoichiometric. A learned potential (PET-OMat) chose its cut and starting positions, from which r²SCAN+rVV10 relaxed it, with its middle held. A reconstruction may have been missed.", "The values leave out spin–orbit coupling.", "The remaining notes are on the crystal's structure and ground state.", "Without spin–orbit coupling, a narrow gap in r²SCAN+rVV10 of a compound of Sb, Te, Hg or Tl can be too wide as well as too narrow."], "structure": {"cell": {"a": 8.127, "b": 7.031, "c": 6.69}, "sites": [["Hg", "2a", 0, 0.1651, 0], ["Zn", "2a", 0, 0.8261, 0.4948], ["Zn", "4b", 0.2495, 0.3357, 0.4927], ["Se", "2a", 0, 0.161, 0.3953], ["Se", "2a", 0, 0.8109, 0.86], ["Se", "4b", 0.2364, 0.6579, 0.3583]], "relaxed_in": "r²SCAN+rVV10", "starting_structure": "a calculated one from the Alexandria database", "slab": {"atoms": 48, "thickness_A": 24.4, "surface_cell": {"a": 6.69, "b": 7.03, "gamma": 90.0}}}, "values": {"mean_surface_energy_J_per_m2": 0.43, "ionisation_energy_eV": [5.7, 5.77], "electron_affinity_eV": [4.58, 4.65], "ionisation_energy_hse06_eV": [6.01, 6.09], "electron_affinity_hse06_eV": [4.32, 4.4], "mean_tensile_surface_stress_averaged_over_directions_N_per_m": 0.3, "outer_atoms_move_out_from_slab_middle_A": [{"Hg": -0.42, "Zn": -0.52, "Se": 0.12}, {"Se": 0.22}]}, "ground_state": {"method": "r²SCAN+rVV10", "program": "dft", "energy_above_hull_meV_per_atom": 15, "magnetic_order": "none"}, "run_times": {"this_property": ["The learned potential PET-OMat, first guess at the structure, which DFT may not use (16 atoms): 9 s on 4 vCPUs (AMD EPYC).", "The learned potential PET-OMat, screening and relaxations of candidate slabs, 4 runs (at most 128 atoms): from 66 s (1 face) to 4.5 min (13 faces) on 16 vCPUs, summing to 8.7 min.", "r²SCAN+rVV10 relaxation in a fixed cell, 10 runs (cell with vacuum): from 23 s (32 atoms, 6 k-points, 5 steps) to 47 s (48 atoms, 9 k-points, 4 steps) on 16 vCPUs, summing to 5.4 min.", "r²SCAN+rVV10 single point, 6 runs (32 atoms, cell with vacuum): from 41 s (9 k-points) to 48 s (4 k-points) on 4 vCPUs (AMD EPYC), summing to 4.4 min.", "r²SCAN+rVV10 single point, 10 runs (cell with vacuum): from 9 s (32 atoms, 6 k-points) to 34 s (48 atoms, 9 k-points) on 16 vCPUs (AMD EPYC), summing to 3.7 min.", "r²SCAN+rVV10 single point, 3 runs (16 atoms): from 14 s (30 k-points) to 23 s (36 k-points) on 4 vCPUs (Intel Xeon), summing to 58 s.", "r²SCAN+rVV10 single point with band energies, 5 runs (48 atoms, cell with vacuum): from 53 s (9 k-points, bands at 16 k-points) to 95 s (9 k-points, bands at 20 k-points) on 16 vCPUs (AMD EPYC), summing to 5.6 min.", "r²SCAN+rVV10 single point with band energies, 2 runs (16 atoms, bands at 1 k-point): 25 s (54 k-points) and 30 s (3×3×3 k-mesh) on 4 vCPUs (AMD EPYC).", "HSE06 single point (16 atoms, 54 k-points): 43 s on 16 vCPUs (AMD EPYC).", "HSE06 single point, 5 runs (32 atoms, 4 k-points, cell with vacuum): 32 to 71 s each on 16 vCPUs (AMD EPYC), summing to 4.3 min.", "Together these used 8.0 vCPU-hours.", "These runs were for 5 cuts of its faces together."]}}